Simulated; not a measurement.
{"material": "TiNi on InGaP₂(001)", "family": "metallic compounds on III–V and II–VI semiconductors", "design": {"semiconductor": "InGaP2", "face": "(001)", "contact": "TiNi"}, "name": "TiNi on InGaP₂(001)", "semiconductor": "InGaP2", "semiconductor_face": "(001)", "contact": "TiNi", "contact_structure": "relaxed from COD 9010010", "contact_space_group": "P2_1/m", "spin": "none, so any magnetic order is left out", "terminating_element": null, "segregated_element": null, "method": "Periodic cells of alternating semiconductor and contact, each with two interfaces and its own orientation of the contact, which takes the strain. The learned potential PET-MAD chose each cell's endings and arrangement. Our DFT code then relaxed all but the semiconductor's middle in r²SCAN (PAW, 480 eV). A barrier joins r²SCAN's Fermi level to the bulk's HSE06 band edges through the electrostatic potential in that middle, with spin–orbit coupling in the valence edge. It and the interface energy are means of the cell's two interfaces. The interface energy is against the bulk semiconductor and the strained contact, whose strain energy is the learned potential's, at the chemical potentials given, which are in the middle of any range that is left free, and against the pure element for any added atoms. That with no reservoir has each cell at the potentials that favour it least, of those that the two crystals allow with the difference between the two mixed elements held as given. A relaxation has settled once its forces are under 0.12 eV/Å and the next step promises under 0.03 eV, or once they are under 0.35 eV/Å and two steps have gained under 0.03 eV.", "check_against_measurements": {"summary": "This method failed its comparison with measurements on such contacts. Against 47 published barriers of cleanly laid contacts on III–V crystals, nearly all pure metals and two on an antimony-covered face, it was 0.30 eV off (root mean square), and 0.19 eV too low on average. The difference between two contacts on one crystal was 0.22 eV off, which is worse than the 0.17 eV of predicting none, though the difference between two semiconductors under one metal did beat that. These compounds, the ordered alloys and interface energies are unchecked. So these values are this method's, and aren't known to be a real contact's.", "properties": {}}, "notes": ["every interface is clean and at 0 K; the search lets the outer 3 to 4 Å of each crystal mix, which for a reactive metal can take up most or all of the contact, as that may be only 11 Å thick", "the search is short and can miss the lowest arrangement, and the barriers have no image lowering or band bending", "the k-mesh is shifted to leave out the zone's centre, so states at a band's very edge aren't sampled; a negative barrier means that the Fermi level lies in the band, and its size is rough", "VASP supplied the band edges' small steps from the k-mesh to the true extrema, and the spin–orbit shift", "the two mixed elements' chemical potentials differ as the energies of formation of InP and GaP do, or as nearly as the contact allows", "InGaP₂ is an ordered crystal, which stands for the alloy with equal parts"], "caution": "Some of these results are doubtful; see the notes after them.", "electron_barrier_eV": 0.72, "hole_barrier_eV": 1.02, "hse06_band_gap_eV": 1.73, "interface_energy_J_per_m2": -0.44, "interface_energy_with_no_reservoir_J_per_m2": -0.02, "values_are": "means over the cells", "cells_without_a_result": 0, "barrier_standard_error_eV": 0.17, "barrier_standard_error_is": "from the difference between a cell's two interfaces", "chemical_potentials_against_the_elements_eV": {"In": -0.35, "Ga": -0.64, "P": -0.35, "Ti": -0.41, "Ni": -0.41}, "cells": [{"contact_face": "(010)", "contact_strains_percent": [2.7, -4.5], "area_angstrom2": 80.1, "formula": "Ga20In20Ni39P47Ti42", "electron_barrier_eV": 0.73, "hole_barrier_eV": 1.0, "interface_energy_J_per_m2": -0.62, "rough_electron_barriers_at_the_semiconductors_upper_and_lower_faces_from_the_field_in_its_middle_eV": [0.29, 1.17], "k_mesh": [4, 4, 1], "largest_force_eV_per_angstrom": 0.035, "relaxation_settled": true, "thickest_mixed_layer_angstrom": 4.5, "contact_atoms": 81, "contact_atoms_over_3.6_angstrom_from_the_semiconductors": 32, "structure_from_the_learned_potential": {"lattice_angstrom": [[4.002, 8.004, 0.0], [-8.004, 4.002, 0.0], [2.933, -2.721, 37.043]], "species": ["Ti", "Ti", "Ti", "Ni", "Ni", "Ti", "Ni", "Ni", "Ti", "Ni", "Ni", "Ti", "Ti", "P", "P", "P", "Ti", "Ni", "Ni", "Ti", "Ti", "Ti", "Ti", "Ni", "P", "Ni", "P", "P", "In", "In", "In", "In", "In", "P", "P", "P", "P", "P", "Ga", "Ga", "Ga", "Ga", "Ga", "P", "P", "P", "P", "P", "In", "In", "In", "In", "In", "P", "P", "P", "P", "P", "Ga", "Ga", "Ga", "Ga", "Ga", "P", "P", "P", "P", "P", "In", "In", "In", "In", "In", "P", "P", "P", "P", "P", "Ga", "Ga", "Ga", "Ga", "Ga", "P", "P", "P", "P", "P", "In", "In", "In", "In", "In", "P", "P", "P", "P", "P", "Ga", "Ga", "Ni", "Ga", "Ti", "Ga", "Ga", "Ti", "Ni", "Ti", "Ti", "P", "Ti", "Ni", "Ni", "Ni", "P", "P", "Ni", "P", "Ti", "Ni", "Ni", "Ti", "Ni", "Ni", "P", "Ti", "Ti", "Ni", "P", "Ti", "Ti", "Ti", "Ti", "Ti", "Ti", "Ti", "Ti", "Ti", "Ni", "Ni", "Ni", "Ni", "Ni", "Ni", "Ni", "Ni", "Ni", "Ni", "Ni", "Ni", "Ti", "Ti", "Ti", "Ti", "Ti", "Ti", "Ti", "Ti", "Ti", "Ti", "Ti", "Ti", "Ni", "Ni", "Ni", "Ni", "Ni", "Ni"], "cartesian_positions_angstrom": [[0.1, 6.345, -15.053], [-3.328, 9.782, -14.728], [-4.39, 6.955, -14.76], [-1.283, 8.428, -14.749], [2.063, 4.914, -14.725], [1.385, 9.072, -14.647], [-3.476, 3.642, -14.619], [-2.296, 5.936, -14.621], [-0.959, 3.703, -14.5], [-0.267, 0.225, -14.527], [1.08, 2.568, -14.543], [-5.83, 4.404, -14.424], [2.185, 6.799, -13.058], [-0.077, 7.778, -12.956], [-2.503, 2.69, -12.803], [-4.588, 8.71, -12.836], [-0.869, 10.186, -12.866], [-5.392, 6.384, -12.532], [-0.804, 5.772, -12.605], [-0.103, 1.516, -12.437], [-3.307, 4.951, -12.44], [-2.494, 7.778, -12.496], [1.094, 4.199, -12.373], [-3.309, 10.894, -12.391], [-5.655, 4.299, -11.852], [1.349, 8.864, -11.797], [-1.156, 3.907, -11.508], [3.03, 7.746, -10.954], [-2.161, 9.582, -10.104], [-5.988, 6.52, -9.931], [-1.967, 6.487, -9.965], [1.928, 5.621, -9.866], [-1.944, 1.979, -9.576], [-3.987, 6.013, -8.404], [-0.157, 10.012, -8.405], [-4.0, 9.907, -8.335], [-0.054, 6.055, -8.322], [0.126, 2.039, -8.231], [-4.05, 4.024, -7.082], [-3.967, 7.966, -7.001], [0.03, -0.061, -7.045], [-0.021, 4.058, -6.971], [0.007, 8.034, -7.021], [-5.999, 3.994, -5.714], [2.014, 4.01, -5.704], [2.019, 8.009, -5.733], [-2.05, 4.001, -5.727], [-1.976, 7.999, -5.692], [-2.001, 10.005, -4.164], [-6.003, 6.003, -4.164], [2.001, 6.003, -4.164], [-2.001, 2.001, -4.164], [-2.001, 6.003, -4.164], [0.0, 10.005, -2.616], [-4.002, 6.003, -2.616], [-4.002, 10.005, -2.616], [0.0, 2.001, -2.616], [0.0, 6.003, -2.616], [-4.002, 4.002, -1.308], [-4.002, 8.004, -1.308], [0.0, 0.0, -1.308], [0.0, 4.002, -1.308], [0.0, 8.004, -1.308], [-6.003, 4.002, 0.0], [2.001, 4.002, 0.0], [2.001, 8.004, 0.0], [-2.001, 4.002, 0.0], [-2.001, 8.004, 0.0], [-2.001, 10.005, 1.549], [-6.003, 6.003, 1.549], [2.001, 6.003, 1.549], [-2.001, 2.001, 1.549], [-2.001, 6.003, 1.549], [0.0, 10.005, 3.098], [-4.002, 6.003, 3.098], [-4.002, 10.005, 3.098], [0.0, 2.001, 3.098], [0.0, 6.003, 3.098], [-4.002, 4.002, 4.406], [-4.002, 8.004, 4.406], [0.0, 0.0, 4.406], [0.0, 4.002, 4.406], [0.0, 8.004, 4.406], [-5.998, 4.094, 5.691], [1.988, 3.994, 5.771], [2.006, 7.96, 5.723], [-2.001, 4.035, 5.738], [-1.998, 7.97, 5.694], [-2.06, 10.052, 7.083], [-2.052, 1.99, 7.194], [2.065, 6.0, 7.346], [-2.034, 6.034, 7.323], [-6.014, 5.999, 7.375], [-0.014, 6.102, 8.888], [-3.819, 9.726, 8.874], [-0.179, 9.965, 8.81], [-3.983, 6.059, 8.957], [-0.094, 1.677, 8.927], [-0.248, 3.894, 9.659], [-3.619, 3.957, 10.02], [-3.378, 7.897, 10.128], [-5.668, 8.079, 10.251], [-2.315, 1.437, 10.243], [-0.973, 7.63, 10.549], [3.108, 7.081, 10.513], [-2.164, 9.936, 10.936], [-1.755, 3.809, 11.421], [0.59, 5.45, 11.694], [0.282, 1.939, 11.628], [-5.569, 4.26, 11.581], [-4.131, 6.188, 11.737], [-4.572, 9.193, 12.218], [-0.008, 8.746, 12.418], [-3.432, 11.512, 12.405], [-1.726, 5.721, 12.437], [-2.107, 2.012, 12.592], [-2.446, 7.897, 12.638], [-6.086, 7.523, 12.633], [2.172, 7.522, 12.863], [-5.162, 2.832, 13.32], [-0.526, 1.1, 14.11], [-1.37, 3.868, 14.108], [1.828, 5.542, 14.235], [-2.939, 5.973, 14.317], [-1.481, 8.949, 14.328], [-5.97, 5.134, 14.107], [-0.349, 6.736, 14.268], [0.787, 3.288, 14.451], [-3.819, 3.991, 14.624], [-3.576, 10.358, 14.486], [-4.525, 7.675, 14.444], [0.946, 9.566, 14.787], [-0.542, 2.167, 16.378], [0.68, 4.858, 16.519], [-4.031, 5.507, 16.655], [2.219, 7.384, 16.088], [-2.62, 8.062, 16.422], [-5.248, 2.742, 16.241], [-2.603, 3.437, 16.417], [-1.508, 5.79, 16.385], [-6.05, 6.645, 16.437], [-0.232, 8.122, 16.336], [-4.872, 9.061, 16.403], [-7.244, 4.152, 16.169], [-0.763, 0.494, 18.278], [0.488, 3.134, 18.402], [-4.248, 3.616, 18.345], [1.968, 6.156, 18.365], [-2.736, 6.72, 18.466], [-1.424, 9.191, 18.354], [-2.93, 1.537, 18.125], [-1.712, 4.299, 18.472], [-6.32, 4.944, 18.339], [-0.283, 6.978, 18.503], [-5.009, 7.713, 18.555], [-3.566, 10.325, 18.187], [-0.664, 2.127, 20.327], [0.802, 4.77, 20.232], [-3.926, 5.367, 20.224], [2.043, 7.558, 20.59], [-2.546, 8.146, 20.534], [-5.364, 2.826, 20.428], [-2.864, 3.047, 20.376], [-1.439, 5.84, 20.394], [-6.214, 6.265, 20.376], [-0.055, 8.73, 20.439], [-4.634, 9.499, 20.324], [-7.477, 3.92, 20.393]]}, "structure_relaxed_in_r2scan": {"lattice_angstrom": [[4.002, 8.004, 0.0], [-8.004, 4.002, 0.0], [2.905, -2.697, 37.01]], "species": ["Ti", "Ti", "Ti", "Ni", "Ni", "Ti", "Ni", "Ni", "Ti", "Ni", "Ni", "Ti", "Ti", "P", "P", "P", "Ti", "Ni", "Ni", "Ti", "Ti", "Ti", "Ti", "Ni", "P", "Ni", "P", "P", "In", "In", "In", "In", "In", "P", "P", "P", "P", "P", "Ga", "Ga", "Ga", "Ga", "Ga", "P", "P", "P", "P", "P", "In", "In", "In", "In", "In", "P", "P", "P", "P", "P", "Ga", "Ga", "Ga", "Ga", "Ga", "P", "P", "P", "P", "P", "In", "In", "In", "In", "In", "P", "P", "P", "P", "P", "Ga", "Ga", "Ga", "Ga", "Ga", "P", "P", "P", "P", "P", "In", "In", "In", "In", "In", "P", "P", "P", "P", "P", "Ga", "Ga", "Ni", "Ga", "Ti", "Ga", "Ga", "Ti", "Ni", "Ti", "Ti", "P", "Ti", "Ni", "Ni", "Ni", "P", "P", "Ni", "P", "Ti", "Ni", "Ni", "Ti", "Ni", "Ni", "P", "Ti", "Ti", "Ni", "P", "Ti", "Ti", "Ti", "Ti", "Ti", "Ti", "Ti", "Ti", "Ti", "Ni", "Ni", "Ni", "Ni", "Ni", "Ni", "Ni", "Ni", "Ni", "Ni", "Ni", "Ni", "Ti", "Ti", "Ti", "Ti", "Ti", "Ti", "Ti", "Ti", "Ti", "Ti", "Ti", "Ti", "Ni", "Ni", "Ni", "Ni", "Ni", "Ni"], "cartesian_positions_angstrom": [[0.126, 6.376, -15.037], [-3.326, 9.746, -14.738], [-4.374, 6.897, -14.738], [-1.236, 8.441, -14.714], [2.039, 4.836, -14.697], [1.437, 9.066, -14.608], [-3.416, 3.687, -14.624], [-2.253, 5.952, -14.6], [-0.902, 3.735, -14.452], [-0.254, 0.137, -14.518], [1.083, 2.508, -14.55], [-5.795, 4.355, -14.405], [2.195, 6.748, -13.012], [-0.041, 7.773, -12.902], [-2.455, 2.681, -12.796], [-4.546, 8.689, -12.842], [-0.819, 10.169, -12.895], [-5.321, 6.352, -12.511], [-0.73, 5.763, -12.603], [-0.078, 1.483, -12.461], [-3.228, 4.919, -12.425], [-2.451, 7.769, -12.456], [1.148, 4.172, -12.374], [-3.26, 10.846, -12.375], [-5.586, 4.26, -11.87], [1.398, 8.862, -11.779], [-1.054, 3.898, -11.476], [3.098, 7.739, -10.949], [-2.162, 9.544, -10.092], [-6.039, 6.541, -9.961], [-2.033, 6.445, -9.959], [1.896, 5.63, -9.894], [-1.95, 2.025, -9.599], [-4.048, 6.023, -8.386], [-0.169, 10.025, -8.409], [-4.028, 9.911, -8.339], [-0.081, 6.052, -8.333], [0.111, 2.036, -8.223], [-4.071, 4.027, -7.08], [-3.993, 7.974, -6.997], [0.007, -0.063, -7.049], [-0.042, 4.06, -6.977], [-0.009, 8.034, -7.034], [-6.022, 3.994, -5.709], [1.99, 4.012, -5.696], [2.0, 8.012, -5.731], [-2.066, 4.005, -5.723], [-1.993, 8.003, -5.692], [-2.001, 10.005, -4.164], [-6.003, 6.003, -4.164], [2.001, 6.003, -4.164], [-2.001, 2.001, -4.164], [-2.001, 6.003, -4.164], [0.0, 10.005, -2.616], [-4.002, 6.003, -2.616], [-4.002, 10.005, -2.616], [0.0, 2.001, -2.616], [0.0, 6.003, -2.616], [-4.002, 4.002, -1.308], [-4.002, 8.004, -1.308], [0.0, 0.0, -1.308], [0.0, 4.002, -1.308], [0.0, 8.004, -1.308], [-6.003, 4.002, 0.0], [2.001, 4.002, 0.0], [2.001, 8.004, 0.0], [-2.001, 4.002, 0.0], [-2.001, 8.004, 0.0], [-2.001, 10.005, 1.549], [-6.003, 6.003, 1.549], [2.001, 6.003, 1.549], [-2.001, 2.001, 1.549], [-2.001, 6.003, 1.549], [0.0, 10.005, 3.098], [-4.002, 6.003, 3.098], [-4.002, 10.005, 3.098], [0.0, 2.001, 3.098], [0.0, 6.003, 3.098], [-4.002, 4.002, 4.406], [-4.002, 8.004, 4.406], [0.0, 0.0, 4.406], [0.0, 4.002, 4.406], [0.0, 8.004, 4.406], [-5.995, 4.077, 5.686], [1.987, 3.995, 5.765], [2.01, 7.964, 5.722], [-2.002, 4.021, 5.734], [-2.001, 7.995, 5.702], [-2.072, 10.065, 7.136], [-2.029, 1.982, 7.212], [2.069, 6.004, 7.344], [-2.049, 6.032, 7.302], [-5.988, 5.99, 7.356], [-0.023, 6.075, 8.856], [-3.85, 9.726, 8.891], [-0.135, 9.946, 8.82], [-3.982, 6.066, 8.948], [-0.055, 1.668, 8.912], [-0.224, 3.885, 9.688], [-3.631, 3.961, 10.044], [-3.391, 7.9, 10.14], [-5.702, 7.943, 10.33], [-2.254, 1.482, 10.265], [-0.899, 7.691, 10.45], [3.084, 7.092, 10.516], [-2.198, 9.917, 10.957], [-1.746, 3.807, 11.427], [0.608, 5.446, 11.716], [0.302, 1.975, 11.656], [-5.587, 4.229, 11.643], [-4.12, 6.142, 11.715], [-4.588, 9.217, 12.208], [0.012, 8.761, 12.388], [-3.444, 11.507, 12.416], [-1.723, 5.688, 12.459], [-2.083, 2.009, 12.613], [-2.408, 7.821, 12.527], [-6.066, 7.515, 12.692], [2.193, 7.533, 12.913], [-5.196, 2.802, 13.353], [-0.503, 1.133, 14.134], [-1.384, 3.847, 14.154], [1.828, 5.541, 14.234], [-2.933, 5.961, 14.31], [-1.593, 8.894, 14.286], [-5.982, 5.135, 14.134], [-0.345, 6.748, 14.24], [0.796, 3.31, 14.492], [-3.839, 3.995, 14.622], [-3.581, 10.388, 14.52], [-4.44, 7.699, 14.425], [0.86, 9.555, 14.769], [-0.517, 2.204, 16.398], [0.665, 4.912, 16.539], [-4.022, 5.491, 16.667], [2.232, 7.401, 16.102], [-2.629, 8.067, 16.45], [-5.258, 2.749, 16.239], [-2.624, 3.406, 16.42], [-1.524, 5.782, 16.392], [-6.002, 6.681, 16.454], [-0.249, 8.086, 16.336], [-4.899, 9.074, 16.398], [-7.268, 4.17, 16.17], [-0.743, 0.507, 18.271], [0.512, 3.184, 18.401], [-4.273, 3.58, 18.361], [1.966, 6.245, 18.369], [-2.764, 6.702, 18.475], [-1.437, 9.184, 18.35], [-2.939, 1.513, 18.106], [-1.749, 4.279, 18.473], [-6.314, 4.976, 18.334], [-0.318, 6.976, 18.528], [-4.999, 7.76, 18.572], [-3.558, 10.343, 18.154], [-0.647, 2.146, 20.29], [0.804, 4.82, 20.228], [-3.946, 5.351, 20.224], [2.042, 7.589, 20.619], [-2.572, 8.129, 20.542], [-5.385, 2.817, 20.446], [-2.863, 2.999, 20.362], [-1.475, 5.816, 20.4], [-6.208, 6.318, 20.377], [-0.074, 8.738, 20.416], [-4.624, 9.567, 20.31], [-7.459, 3.952, 20.375]]}}, {"contact_face": "(001)", "contact_strains_percent": [3.3, 0.7], "area_angstrom2": 96.1, "formula": "Ga24In24Ni33P54Ti48", "electron_barrier_eV": 0.86, "hole_barrier_eV": 0.88, "interface_energy_J_per_m2": -0.46, "rough_electron_barriers_at_the_semiconductors_upper_and_lower_faces_from_the_field_in_its_middle_eV": [0.55, 1.17], "k_mesh": [4, 2, 1], "largest_force_eV_per_angstrom": 0.085, "relaxation_settled": true, "thickest_mixed_layer_angstrom": 1.9, "contact_atoms": 81, "contact_atoms_over_3.6_angstrom_from_the_semiconductors": 40, "structure_from_the_learned_potential": {"lattice_angstrom": [[8.004, 0.0, 0.0], [0.0, 12.006, 0.0], [-2.935, -1.747, 35.592]], "species": ["Ni", "Ni", "Ni", "Ni", "Ni", "Ni", "Ni", "Ni", "Ti", "Ti", "Ti", "Ti", "Ti", "Ti", "Ti", "Ti", "Ti", "Ti", "Ti", "Ti", "Ti", "Ti", "Ti", "Ti", "P", "P", "P", "P", "P", "P", "Ga", "Ni", "In", "In", "In", "In", "In", "In", "P", "P", "P", "P", "P", "P", "Ga", "Ga", "Ga", "Ga", "Ga", "Ga", "P", "P", "P", "P", "P", "P", "In", "In", "In", "In", "In", "In", "P", "P", "P", "P", "P", "P", "Ga", "Ga", "Ga", "Ga", "Ga", "Ga", "P", "P", "P", "P", "P", "P", "In", "In", "In", "In", "In", "In", "P", "P", "P", "P", "P", "P", "Ga", "Ga", "Ga", "Ga", "Ga", "Ga", "P", "P", "P", "P", "P", "P", "In", "In", "In", "In", "In", "In", "P", "P", "P", "P", "P", "P", "Ga", "Ga", "Ga", "Ga", "Ti", "Ti", "Ti", "Ti", "Ti", "Ti", "P", "Ti", "Ga", "P", "P", "Ti", "P", "P", "P", "Ti", "Ti", "Ti", "Ti", "Ti", "Ti", "Ti", "Ti", "Ni", "Ni", "Ni", "Ni", "Ni", "Ni", "Ni", "Ni", "Ni", "Ni", "Ni", "Ni", "Ni", "Ni", "Ni", "Ni", "Ti", "Ti", "Ti", "Ti", "Ti", "Ti", "Ti", "Ti", "Ti", "Ti", "Ti", "Ti", "Ti", "Ti", "Ti", "Ti", "Ni", "Ni", "Ni", "Ni", "Ni", "Ni", "Ni", "Ni"], "cartesian_positions_angstrom": [[2.02, 11.142, -15.273], [6.014, 11.114, -15.282], [2.035, 5.107, -15.254], [5.997, 5.106, -15.238], [6.028, 2.095, -15.279], [2.009, 2.097, -15.284], [2.018, 8.134, -15.144], [6.012, 8.164, -15.162], [4.017, 9.652, -14.853], [4.025, 6.632, -14.71], [4.009, 3.609, -14.785], [4.02, 0.604, -14.733], [0.02, 3.607, -14.719], [0.011, 0.598, -14.791], [0.005, 6.627, -14.665], [0.018, 9.598, -14.518], [5.841, 11.032, -12.788], [2.187, 11.031, -12.781], [2.233, 5.047, -12.713], [5.802, 5.043, -12.705], [1.894, 2.036, -12.7], [6.135, 2.033, -12.698], [6.387, 7.954, -12.408], [1.643, 7.95, -12.404], [4.016, 6.789, -12.236], [4.015, 0.554, -12.227], [0.015, 3.704, -12.213], [0.014, 0.276, -12.283], [4.014, 3.412, -12.266], [0.012, 6.182, -12.195], [4.016, 9.187, -12.187], [8.009, 10.05, -11.986], [1.931, 9.66, -10.005], [6.082, 9.657, -10.004], [1.979, 1.972, -9.9], [6.018, 1.977, -9.898], [6.033, 6.647, -9.799], [1.964, 6.648, -9.797], [4.005, 9.993, -8.451], [4.0, 6.029, -8.37], [0.002, 9.998, -8.319], [8.002, 5.994, -8.31], [4.0, 1.997, -8.323], [8.003, 1.989, -8.277], [0.0, -0.023, -7.001], [0.003, 4.011, -7.005], [0.003, 7.999, -6.989], [4.003, 11.964, -7.063], [4.005, 4.026, -7.044], [4.005, 8.031, -7.04], [5.991, -0.01, -5.717], [5.997, 4.005, -5.715], [5.995, 8.009, -5.707], [2.016, 11.996, -5.718], [2.013, 4.005, -5.715], [2.016, 8.009, -5.707], [6.003, 10.005, -4.164], [6.003, 2.001, -4.164], [6.003, 6.003, -4.164], [2.001, 10.005, -4.164], [2.001, 2.001, -4.164], [2.001, 6.003, -4.164], [8.004, 10.005, -2.616], [0.0, 2.001, -2.616], [0.0, 6.003, -2.616], [4.002, 10.005, -2.616], [4.002, 2.001, -2.616], [4.002, 6.003, -2.616], [0.0, 0.0, -1.308], [0.0, 4.002, -1.308], [0.0, 8.004, -1.308], [4.002, 12.006, -1.308], [4.002, 4.002, -1.308], [4.002, 8.004, -1.308], [6.003, 0.0, 0.0], [6.003, 4.002, 0.0], [6.003, 8.004, 0.0], [2.001, 12.006, 0.0], [2.001, 4.002, 0.0], [2.001, 8.004, 0.0], [6.003, 10.005, 1.549], [6.003, 2.001, 1.549], [6.003, 6.003, 1.549], [2.001, 10.005, 1.549], [2.001, 2.001, 1.549], [2.001, 6.003, 1.549], [8.004, 10.005, 3.098], [0.0, 2.001, 3.098], [0.0, 6.003, 3.098], [4.002, 10.005, 3.098], [4.002, 2.001, 3.098], [4.002, 6.003, 3.098], [0.0, 0.0, 4.406], [0.0, 4.002, 4.406], [0.0, 8.004, 4.406], [4.002, 12.006, 4.406], [4.002, 4.002, 4.406], [4.002, 8.004, 4.406], [6.02, 0.027, 5.757], [6.019, 3.905, 5.716], [6.024, 7.972, 5.735], [1.999, 12.005, 5.726], [1.983, 4.023, 5.683], [1.976, 8.023, 5.697], [1.801, 6.022, 7.216], [1.894, 10.0, 7.276], [6.052, 10.0, 7.269], [6.045, 5.9, 7.237], [1.979, 2.042, 7.231], [6.178, 1.982, 7.442], [3.898, 6.033, 8.543], [3.965, 10.151, 8.724], [8.005, 9.896, 8.974], [8.0, 5.762, 9.008], [3.829, 2.243, 9.083], [0.422, 1.9, 9.273], [4.502, 7.991, 9.574], [4.961, 12.086, 10.236], [7.091, 7.784, 9.884], [4.077, 4.42, 10.198], [6.1, 2.342, 10.371], [7.78, 11.854, 10.536], [0.215, 3.907, 10.694], [2.45, 1.662, 11.16], [3.713, 10.077, 11.204], [0.585, 9.264, 11.477], [2.788, 7.844, 11.548], [0.659, 6.484, 11.641], [5.923, 5.022, 11.796], [2.241, 4.424, 11.853], [6.209, 10.319, 11.902], [5.441, 7.949, 12.028], [1.764, 11.334, 12.018], [0.099, 1.787, 12.036], [4.74, 1.758, 12.327], [3.316, 6.13, 13.405], [6.799, 0.222, 13.504], [7.037, 3.254, 13.654], [2.841, 9.096, 13.743], [3.373, 0.158, 13.682], [3.103, 3.163, 13.817], [6.938, 6.17, 13.905], [7.277, 9.098, 13.969], [5.061, 10.284, 13.887], [1.093, 4.797, 14.041], [1.126, 1.596, 14.08], [1.073, 7.4, 14.141], [1.071, 10.903, 14.13], [5.094, 4.634, 14.293], [5.098, 7.709, 14.415], [5.126, 1.903, 14.452], [7.125, 4.569, 15.796], [3.063, 4.807, 15.697], [7.136, 7.642, 15.898], [3.025, 7.569, 15.736], [7.053, 10.825, 15.626], [3.128, 10.712, 15.657], [7.158, 1.717, 15.718], [3.052, 1.587, 15.76], [5.066, 6.195, 16.392], [1.074, 6.14, 16.289], [5.058, 9.245, 16.272], [1.129, 9.213, 16.281], [5.122, 0.213, 16.241], [1.07, 0.201, 16.249], [5.025, 3.246, 16.42], [1.149, 3.188, 16.196], [7.058, 4.874, 18.33], [3.099, 4.877, 18.318], [7.109, 7.844, 18.34], [3.054, 7.839, 18.263], [7.007, 10.856, 18.208], [3.167, 10.865, 18.218], [7.16, 1.862, 18.236], [3.014, 1.847, 18.289], [5.082, 6.423, 18.9], [1.077, 6.319, 18.853], [5.082, 9.241, 18.812], [1.084, 9.469, 18.736], [5.092, 0.477, 18.756], [1.082, 0.263, 18.781], [5.075, 3.359, 18.857], [1.089, 3.449, 18.763]]}, "structure_relaxed_in_r2scan": {"lattice_angstrom": [[8.004, 0.0, 0.0], [0.0, 12.006, 0.0], [-2.948, -1.756, 35.619]], "species": ["Ni", "Ni", "Ni", "Ni", "Ni", "Ni", "Ni", "Ni", "Ti", "Ti", "Ti", "Ti", "Ti", "Ti", "Ti", "Ti", "Ti", "Ti", "Ti", "Ti", "Ti", "Ti", "Ti", "Ti", "P", "P", "P", "P", "P", "P", "Ga", "Ni", "In", "In", "In", "In", "In", "In", "P", "P", "P", "P", "P", "P", "Ga", "Ga", "Ga", "Ga", "Ga", "Ga", "P", "P", "P", "P", "P", "P", "In", "In", "In", "In", "In", "In", "P", "P", "P", "P", "P", "P", "Ga", "Ga", "Ga", "Ga", "Ga", "Ga", "P", "P", "P", "P", "P", "P", "In", "In", "In", "In", "In", "In", "P", "P", "P", "P", "P", "P", "Ga", "Ga", "Ga", "Ga", "Ga", "Ga", "P", "P", "P", "P", "P", "P", "In", "In", "In", "In", "In", "In", "P", "P", "P", "P", "P", "P", "Ga", "Ga", "Ga", "Ga", "Ti", "Ti", "Ti", "Ti", "Ti", "Ti", "P", "Ti", "Ga", "P", "P", "Ti", "P", "P", "P", "Ti", "Ti", "Ti", "Ti", "Ti", "Ti", "Ti", "Ti", "Ni", "Ni", "Ni", "Ni", "Ni", "Ni", "Ni", "Ni", "Ni", "Ni", "Ni", "Ni", "Ni", "Ni", "Ni", "Ni", "Ti", "Ti", "Ti", "Ti", "Ti", "Ti", "Ti", "Ti", "Ti", "Ti", "Ti", "Ti", "Ti", "Ti", "Ti", "Ti", "Ni", "Ni", "Ni", "Ni", "Ni", "Ni", "Ni", "Ni"], "cartesian_positions_angstrom": [[2.009, 11.218, -15.278], [5.998, 11.179, -15.283], [2.039, 5.182, -15.252], [5.961, 5.123, -15.252], [6.021, 2.153, -15.304], [1.988, 2.117, -15.314], [1.987, 8.212, -15.117], [6.011, 8.292, -15.106], [3.981, 9.732, -14.861], [4.03, 6.687, -14.701], [3.975, 3.662, -14.876], [4.018, 0.67, -14.745], [0.024, 3.647, -14.757], [-0.009, 0.667, -14.85], [-0.028, 6.653, -14.728], [0.023, 9.68, -14.504], [5.803, 11.023, -12.778], [2.217, 11.037, -12.763], [2.266, 5.016, -12.695], [5.745, 5.001, -12.699], [1.778, 2.016, -12.677], [6.24, 2.019, -12.672], [6.394, 7.941, -12.366], [1.618, 7.94, -12.373], [4.01, 6.74, -12.229], [4.015, 0.624, -12.213], [0.008, 3.744, -12.252], [0.004, 0.216, -12.328], [4.001, 3.268, -12.417], [0.0, 6.153, -12.304], [4.007, 9.134, -12.237], [8.011, 9.998, -12.028], [1.918, 9.634, -10.003], [6.092, 9.635, -10.004], [1.982, 2.011, -9.901], [6.019, 2.023, -9.899], [6.035, 6.617, -9.798], [1.971, 6.617, -9.801], [4.004, 10.008, -8.469], [4.002, 6.016, -8.367], [0.002, 9.987, -8.323], [8.006, 5.974, -8.315], [4.0, 2.011, -8.328], [8.004, 1.98, -8.281], [0.001, -0.033, -7.003], [0.001, 3.989, -7.0], [0.001, 7.993, -6.999], [4.003, 11.97, -7.076], [4.002, 4.016, -7.034], [4.004, 8.042, -7.059], [5.989, -0.009, -5.719], [5.996, 4.006, -5.709], [5.991, 8.008, -5.709], [2.017, 11.997, -5.719], [2.009, 4.006, -5.709], [2.016, 8.008, -5.709], [6.003, 10.005, -4.164], [6.003, 2.001, -4.164], [6.003, 6.003, -4.164], [2.001, 10.005, -4.164], [2.001, 2.001, -4.164], [2.001, 6.003, -4.164], [8.004, 10.005, -2.616], [0.0, 2.001, -2.616], [0.0, 6.003, -2.616], [4.002, 10.005, -2.616], [4.002, 2.001, -2.616], [4.002, 6.003, -2.616], [0.0, 0.0, -1.308], [0.0, 4.002, -1.308], [0.0, 8.004, -1.308], [4.002, 12.006, -1.308], [4.002, 4.002, -1.308], [4.002, 8.004, -1.308], [6.003, 0.0, 0.0], [6.003, 4.002, 0.0], [6.003, 8.004, 0.0], [2.001, 12.006, 0.0], [2.001, 4.002, 0.0], [2.001, 8.004, 0.0], [6.003, 10.005, 1.549], [6.003, 2.001, 1.549], [6.003, 6.003, 1.549], [2.001, 10.005, 1.549], [2.001, 2.001, 1.549], [2.001, 6.003, 1.549], [8.004, 10.005, 3.098], [0.0, 2.001, 3.098], [0.0, 6.003, 3.098], [4.002, 10.005, 3.098], [4.002, 2.001, 3.098], [4.002, 6.003, 3.098], [0.0, 0.0, 4.406], [0.0, 4.002, 4.406], [0.0, 8.004, 4.406], [4.002, 12.006, 4.406], [4.002, 4.002, 4.406], [4.002, 8.004, 4.406], [6.02, 0.01, 5.756], [6.024, 3.909, 5.725], [6.038, 7.986, 5.73], [1.998, 11.997, 5.735], [1.982, 4.025, 5.696], [1.97, 8.03, 5.701], [1.804, 6.033, 7.228], [1.883, 9.991, 7.305], [6.092, 10.0, 7.291], [6.086, 5.916, 7.222], [2.001, 2.034, 7.235], [6.092, 1.961, 7.399], [3.936, 6.027, 8.499], [3.992, 10.112, 8.693], [8.009, 9.95, 9.026], [7.996, 5.757, 9.025], [3.908, 2.206, 9.027], [0.218, 1.895, 9.075], [4.518, 7.97, 9.553], [4.959, 12.153, 10.438], [7.118, 7.805, 9.911], [4.11, 4.412, 10.137], [6.092, 2.417, 10.461], [7.769, 11.913, 10.641], [0.296, 3.826, 10.646], [2.497, 1.692, 11.206], [3.739, 10.041, 11.143], [0.59, 9.276, 11.562], [2.778, 7.833, 11.548], [0.694, 6.45, 11.672], [5.95, 5.049, 11.76], [2.35, 4.44, 11.745], [6.22, 10.314, 11.951], [5.388, 7.952, 12.05], [1.86, 11.348, 11.979], [0.081, 1.83, 12.121], [4.7, 1.882, 12.39], [3.26, 6.175, 13.442], [6.69, 0.311, 13.547], [7.032, 3.33, 13.721], [2.788, 9.155, 13.734], [3.357, 0.219, 13.709], [2.972, 3.234, 13.823], [6.9, 6.251, 13.901], [7.255, 9.163, 14.024], [5.027, 10.355, 13.934], [1.032, 4.886, 14.163], [1.094, 1.653, 14.108], [1.056, 7.443, 14.137], [1.018, 10.963, 14.066], [5.038, 4.692, 14.305], [5.072, 7.763, 14.44], [5.068, 2.006, 14.494], [7.05, 4.733, 15.848], [3.043, 4.785, 15.787], [7.117, 7.629, 15.929], [2.995, 7.692, 15.795], [7.016, 10.9, 15.67], [3.09, 10.72, 15.662], [7.115, 1.745, 15.757], [2.988, 1.711, 15.79], [4.984, 6.247, 16.394], [1.096, 6.214, 16.326], [5.056, 9.285, 16.297], [1.077, 9.257, 16.302], [5.051, 0.268, 16.239], [1.066, 0.23, 16.217], [5.029, 3.302, 16.424], [1.055, 3.261, 16.256], [7.021, 4.937, 18.359], [3.078, 4.933, 18.371], [7.071, 7.904, 18.369], [3.037, 7.914, 18.329], [6.981, 10.92, 18.214], [3.128, 10.917, 18.228], [7.137, 1.909, 18.255], [2.969, 1.904, 18.277], [5.042, 6.482, 18.921], [1.057, 6.373, 18.88], [5.057, 9.32, 18.798], [1.056, 9.525, 18.739], [5.058, 0.525, 18.731], [1.055, 0.276, 18.746], [5.05, 3.375, 18.854], [1.051, 3.536, 18.772]]}}, {"contact_face": "(010)", "contact_strains_percent": [2.7, -4.5], "area_angstrom2": 80.1, "formula": "Ga20In20Ni47P47Ti48", "electron_barrier_eV": 0.72, "hole_barrier_eV": 1.01, "interface_energy_J_per_m2": -0.45, "rough_electron_barriers_at_the_semiconductors_upper_and_lower_faces_from_the_field_in_its_middle_eV": [0.35, 1.09], "k_mesh": [4, 4, 1], "largest_force_eV_per_angstrom": 0.089, "relaxation_settled": true, "thickest_mixed_layer_angstrom": 3.9, "contact_atoms": 95, "contact_atoms_over_3.6_angstrom_from_the_semiconductors": 41, "structure_from_the_learned_potential": {"lattice_angstrom": [[-8.004, -4.002, 0.0], [4.002, -8.004, 0.0], [-1.95, 0.837, 39.312]], "species": ["Ti", "Ti", "Ni", "Ni", "Ni", "Ni", "Ti", "Ti", "Ti", "Ni", "Ni", "Ti", "Ti", "P", "P", "Ni", "Ti", "P", "Ti", "Ti", "P", "Ti", "Ni", "Ti", "Ni", "Ni", "Ni", "Ni", "P", "P", "Ti", "In", "In", "In", "In", "In", "P", "P", "P", "P", "P", "Ga", "Ga", "Ga", "Ga", "Ga", "P", "P", "P", "P", "P", "In", "In", "In", "In", "In", "P", "P", "P", "P", "P", "Ga", "Ga", "Ga", "Ga", "Ga", "P", "P", "P", "P", "P", "In", "In", "In", "In", "In", "P", "P", "P", "P", "P", "Ga", "Ga", "Ga", "Ga", "Ga", "P", "P", "P", "P", "P", "In", "In", "In", "In", "In", "P", "P", "P", "P", "P", "Ga", "Ga", "Ga", "Ga", "Ti", "Ga", "Ti", "Ti", "Ti", "P", "Ni", "Ni", "Ti", "P", "Ni", "Ni", "Ni", "P", "P", "P", "P", "Ni", "Ti", "Ti", "Ni", "Ni", "Ni", "Ti", "Ti", "Ni", "Ti", "Ti", "Ni", "Ti", "Ti", "Ti", "Ti", "Ti", "Ti", "Ni", "Ni", "Ni", "Ni", "Ni", "Ni", "Ni", "Ni", "Ni", "Ni", "Ni", "Ni", "Ti", "Ti", "Ti", "Ti", "Ti", "Ti", "Ti", "Ti", "Ti", "Ti", "Ti", "Ti", "Ni", "Ni", "Ni", "Ni", "Ni", "Ni", "Ni", "Ni", "Ni", "Ni", "Ni", "Ni", "Ti", "Ti", "Ti", "Ti", "Ti", "Ti"], "cartesian_positions_angstrom": [[-4.347, -9.608, -15.527], [-4.978, -5.044, -15.273], [-2.286, -10.995, -15.151], [-2.392, -5.962, -15.041], [3.195, -8.051, -15.053], [0.81, -9.169, -14.976], [-1.562, -8.29, -14.965], [0.284, -2.137, -14.869], [-2.366, -3.469, -14.838], [-0.132, -4.619, -14.843], [-5.777, -7.623, -14.955], [1.04, -6.668, -14.794], [-3.874, -7.474, -13.547], [-2.844, -9.657, -13.35], [-3.547, -5.074, -13.282], [3.098, -6.333, -13.271], [-4.561, -2.59, -13.152], [-0.018, -8.143, -12.961], [-7.054, -4.043, -12.969], [-1.834, -1.186, -12.921], [-0.768, -3.48, -12.861], [-1.201, -5.939, -12.843], [-5.55, -5.882, -12.669], [1.489, -4.289, -12.532], [1.271, -6.784, -11.908], [-1.966, -8.254, -11.898], [-2.681, -3.798, -11.782], [0.198, -1.929, -11.652], [3.193, -7.772, -11.256], [-4.958, -4.054, -11.242], [-4.157, -9.379, -11.07], [-2.143, -6.091, -10.146], [-5.792, -6.547, -10.05], [-1.971, -2.279, -9.876], [-1.641, -9.808, -9.86], [1.496, -5.564, -9.687], [-4.022, -9.932, -8.507], [0.117, -2.07, -8.449], [-3.975, -6.066, -8.359], [-3.855, -1.973, -8.178], [-0.329, -6.001, -8.169], [-3.968, -8.024, -7.042], [-4.021, -4.06, -7.024], [0.037, -7.979, -6.907], [-0.036, -3.957, -6.963], [0.026, -0.0, -7.192], [2.018, -4.012, -5.724], [-6.035, -3.998, -5.758], [-2.004, -8.022, -5.683], [-2.039, -3.992, -5.684], [2.087, -7.989, -5.733], [2.001, -6.003, -4.164], [-6.003, -6.003, -4.164], [-2.001, -10.005, -4.164], [-2.001, -6.003, -4.164], [-2.001, -2.001, -4.164], [-4.002, -10.005, -2.616], [-4.002, -6.003, -2.616], [-4.002, -2.001, -2.616], [0.0, -6.003, -2.616], [0.0, -2.001, -2.616], [-4.002, -8.004, -1.308], [-4.002, -4.002, -1.308], [0.0, -8.004, -1.308], [0.0, -4.002, -1.308], [0.0, 0.0, -1.308], [2.001, -4.002, 0.0], [-6.003, -4.002, 0.0], [-2.001, -8.004, 0.0], [-2.001, -4.002, 0.0], [2.001, -8.004, 0.0], [2.001, -6.003, 1.549], [-6.003, -6.003, 1.549], [-2.001, -10.005, 1.549], [-2.001, -6.003, 1.549], [-2.001, -2.001, 1.549], [-4.002, -10.005, 3.098], [-4.002, -6.003, 3.098], [-4.002, -2.001, 3.098], [0.0, -6.003, 3.098], [0.0, -2.001, 3.098], [-4.002, -8.004, 4.406], [-4.002, -4.002, 4.406], [0.0, -8.004, 4.406], [0.0, -4.002, 4.406], [0.0, 0.0, 4.406], [2.006, -3.961, 5.729], [-5.989, -4.062, 5.766], [-1.987, -8.06, 5.677], [-2.027, -4.024, 5.711], [1.992, -7.985, 5.726], [-1.974, -10.03, 7.237], [-2.051, -2.014, 7.234], [-2.077, -6.079, 7.194], [-5.978, -6.037, 7.398], [2.047, -5.96, 7.27], [-3.881, -9.632, 8.851], [-0.076, -5.894, 8.702], [-0.106, -1.874, 8.841], [-4.021, -2.058, 8.988], [-3.929, -6.277, 8.984], [0.535, -7.84, 9.808], [3.34, -7.585, 9.873], [-0.546, -3.94, 9.985], [-3.251, -4.258, 10.119], [-2.028, -10.594, 10.566], [-5.519, -5.902, 10.917], [-3.818, -8.213, 10.941], [-0.057, -1.476, 11.497], [-3.483, -1.926, 11.668], [2.201, -5.534, 11.7], [1.773, -7.67, 11.704], [1.008, -3.657, 11.772], [-0.464, -6.13, 12.182], [-1.463, -8.574, 12.085], [-1.724, -3.856, 12.015], [-4.009, -10.68, 12.257], [-4.153, -4.27, 12.325], [-6.317, -4.054, 12.544], [-3.512, -6.431, 12.596], [-1.729, -1.041, 13.345], [1.415, -4.504, 13.712], [-2.099, -7.36, 14.1], [-2.515, -9.903, 14.104], [-5.716, -6.163, 13.973], [-2.952, -2.709, 14.086], [-4.395, -8.403, 13.775], [0.273, -0.556, 14.175], [-0.505, -3.145, 13.979], [0.074, -8.367, 14.392], [-0.183, -5.738, 14.536], [2.398, -6.691, 14.193], [-2.86, -5.052, 14.573], [-5.176, -3.758, 14.461], [-6.865, -3.912, 16.369], [-1.552, -1.185, 16.083], [1.501, -4.546, 16.219], [-4.11, -2.794, 16.379], [-1.061, -6.302, 16.628], [-3.762, -7.5, 16.162], [-4.242, -9.917, 16.126], [1.274, -7.03, 16.3], [0.701, -2.276, 16.131], [-1.683, -8.826, 16.197], [-1.5, -3.783, 16.15], [-4.845, -5.364, 16.255], [0.056, -1.164, 18.315], [-2.434, -2.387, 18.137], [0.787, -5.749, 18.33], [-5.44, -3.978, 18.322], [-2.431, -7.382, 18.235], [-4.811, -8.643, 18.273], [2.823, -7.094, 18.384], [0.125, -8.396, 18.148], [-0.365, -3.65, 18.35], [-2.55, -9.794, 18.295], [-3.143, -4.955, 18.108], [-5.744, -6.427, 18.322], [-6.856, -4.092, 20.492], [-1.557, -1.457, 20.254], [1.712, -4.836, 20.47], [-4.241, -2.697, 20.139], [-1.039, -6.127, 20.028], [-3.675, -7.39, 20.306], [-3.92, -9.881, 20.34], [1.076, -7.404, 20.225], [0.792, -2.526, 20.36], [-1.443, -8.608, 20.229], [-2.121, -3.911, 20.183], [-4.605, -5.184, 20.315], [-0.268, -1.323, 22.324], [-2.67, -2.595, 22.324], [0.26, -6.034, 22.209], [-5.062, -3.713, 22.32], [-1.994, -7.258, 22.275], [-4.485, -8.452, 22.277], [2.781, -7.071, 22.128], [0.209, -8.512, 22.281], [-0.498, -3.734, 22.188], [-2.427, -9.727, 22.443], [-2.994, -5.11, 22.286], [-5.747, -6.294, 22.43]]}, "structure_relaxed_in_r2scan": {"lattice_angstrom": [[-8.004, -4.002, 0.0], [4.002, -8.004, 0.0], [-2.036, 0.811, 39.352]], "species": ["Ti", "Ti", "Ni", "Ni", "Ni", "Ni", "Ti", "Ti", "Ti", "Ni", "Ni", "Ti", "Ti", "P", "P", "Ni", "Ti", "P", "Ti", "Ti", "P", "Ti", "Ni", "Ti", "Ni", "Ni", "Ni", "Ni", "P", "P", "Ti", "In", "In", "In", "In", "In", "P", "P", "P", "P", "P", "Ga", "Ga", "Ga", "Ga", "Ga", "P", "P", "P", "P", "P", "In", "In", "In", "In", "In", "P", "P", "P", "P", "P", "Ga", "Ga", "Ga", "Ga", "Ga", "P", "P", "P", "P", "P", "In", "In", "In", "In", "In", "P", "P", "P", "P", "P", "Ga", "Ga", "Ga", "Ga", "Ga", "P", "P", "P", "P", "P", "In", "In", "In", "In", "In", "P", "P", "P", "P", "P", "Ga", "Ga", "Ga", "Ga", "Ti", "Ga", "Ti", "Ti", "Ti", "P", "Ni", "Ni", "Ti", "P", "Ni", "Ni", "Ni", "P", "P", "P", "P", "Ni", "Ti", "Ti", "Ni", "Ni", "Ni", "Ti", "Ti", "Ni", "Ti", "Ti", "Ni", "Ti", "Ti", "Ti", "Ti", "Ti", "Ti", "Ni", "Ni", "Ni", "Ni", "Ni", "Ni", "Ni", "Ni", "Ni", "Ni", "Ni", "Ni", "Ti", "Ti", "Ti", "Ti", "Ti", "Ti", "Ti", "Ti", "Ti", "Ti", "Ti", "Ti", "Ni", "Ni", "Ni", "Ni", "Ni", "Ni", "Ni", "Ni", "Ni", "Ni", "Ni", "Ni", "Ti", "Ti", "Ti", "Ti", "Ti", "Ti"], "cartesian_positions_angstrom": [[-4.337, -9.69, -15.578], [-4.882, -5.054, -15.28], [-2.394, -11.188, -15.132], [-2.323, -5.985, -15.067], [3.178, -8.126, -15.061], [0.823, -9.188, -14.987], [-1.551, -8.361, -14.968], [0.402, -2.146, -14.89], [-2.364, -3.496, -14.875], [-0.1, -4.618, -14.911], [-5.754, -7.734, -14.934], [1.038, -6.639, -14.752], [-3.866, -7.494, -13.541], [-2.841, -9.685, -13.373], [-3.493, -5.113, -13.266], [3.082, -6.315, -13.335], [-4.586, -2.644, -13.215], [-0.032, -8.163, -12.974], [-7.102, -4.023, -12.91], [-1.872, -1.235, -12.921], [-0.721, -3.496, -12.98], [-1.177, -5.952, -12.849], [-5.518, -5.799, -12.669], [1.516, -4.272, -12.446], [1.256, -6.77, -11.918], [-1.976, -8.259, -11.91], [-2.592, -3.781, -11.812], [0.21, -1.994, -11.723], [3.122, -7.799, -11.242], [-4.839, -4.041, -11.243], [-4.112, -9.392, -11.124], [-2.12, -6.064, -10.169], [-5.851, -6.495, -10.046], [-1.93, -2.264, -9.885], [-1.655, -9.803, -9.869], [1.547, -5.551, -9.689], [-4.025, -9.94, -8.49], [0.109, -2.052, -8.378], [-3.978, -6.063, -8.382], [-3.845, -1.962, -8.207], [-0.302, -5.997, -8.178], [-3.976, -8.019, -7.054], [-4.031, -4.054, -7.052], [0.038, -7.972, -6.922], [-0.04, -3.97, -6.951], [0.015, 0.011, -7.156], [2.015, -4.01, -5.712], [-6.029, -3.996, -5.748], [-2.005, -8.017, -5.688], [-2.052, -3.996, -5.685], [2.071, -7.991, -5.714], [2.001, -6.003, -4.164], [-6.003, -6.003, -4.164], [-2.001, -10.005, -4.164], [-2.001, -6.003, -4.164], [-2.001, -2.001, -4.164], [-4.002, -10.005, -2.616], [-4.002, -6.003, -2.616], [-4.002, -2.001, -2.616], [0.0, -6.003, -2.616], [0.0, -2.001, -2.616], [-4.002, -8.004, -1.308], [-4.002, -4.002, -1.308], [0.0, -8.004, -1.308], [0.0, -4.002, -1.308], [0.0, 0.0, -1.308], [2.001, -4.002, 0.0], [-6.003, -4.002, 0.0], [-2.001, -8.004, 0.0], [-2.001, -4.002, 0.0], [2.001, -8.004, 0.0], [2.001, -6.003, 1.549], [-6.003, -6.003, 1.549], [-2.001, -10.005, 1.549], [-2.001, -6.003, 1.549], [-2.001, -2.001, 1.549], [-4.002, -10.005, 3.098], [-4.002, -6.003, 3.098], [-4.002, -2.001, 3.098], [0.0, -6.003, 3.098], [0.0, -2.001, 3.098], [-4.002, -8.004, 4.406], [-4.002, -4.002, 4.406], [0.0, -8.004, 4.406], [0.0, -4.002, 4.406], [0.0, 0.0, 4.406], [2.014, -3.935, 5.72], [-5.981, -4.054, 5.746], [-1.981, -8.029, 5.686], [-2.016, -3.989, 5.709], [2.003, -7.997, 5.737], [-1.921, -10.026, 7.217], [-1.958, -2.009, 7.295], [-2.054, -6.032, 7.197], [-5.933, -6.007, 7.399], [2.07, -5.944, 7.234], [-3.857, -9.687, 8.796], [-0.034, -5.811, 8.691], [-0.005, -1.898, 8.936], [-3.964, -1.956, 8.987], [-3.899, -6.124, 8.991], [0.512, -7.763, 9.81], [3.303, -7.593, 9.882], [-0.403, -3.936, 10.127], [-3.204, -4.11, 10.162], [-2.061, -10.482, 10.536], [-5.508, -5.945, 11.006], [-3.699, -8.146, 10.775], [-0.016, -1.395, 11.6], [-3.433, -1.809, 11.746], [2.258, -5.39, 11.558], [1.697, -7.523, 11.736], [0.994, -3.707, 12.151], [-0.658, -6.182, 12.218], [-1.501, -8.569, 12.114], [-1.685, -3.773, 12.053], [-4.063, -10.693, 12.169], [-4.111, -4.179, 12.37], [-6.263, -3.884, 12.548], [-3.344, -6.268, 12.469], [-1.72, -0.834, 13.408], [1.669, -4.07, 14.414], [-2.3, -7.393, 14.137], [-2.854, -9.814, 14.06], [-5.618, -5.855, 13.892], [-2.876, -2.593, 14.1], [-4.59, -8.169, 13.121], [0.274, -0.341, 14.266], [-0.526, -3.029, 14.024], [-0.065, -8.38, 14.391], [-0.241, -5.579, 14.581], [2.207, -6.436, 14.123], [-2.816, -4.95, 14.573], [-5.177, -3.422, 14.5], [-6.719, -3.962, 16.418], [-1.462, -1.114, 16.096], [1.204, -4.842, 16.622], [-3.972, -2.749, 16.448], [-1.349, -6.539, 16.502], [-4.184, -7.737, 15.949], [-4.444, -10.302, 16.219], [1.043, -7.194, 16.331], [0.954, -2.402, 16.037], [-1.939, -9.024, 16.118], [-1.337, -3.803, 16.257], [-4.657, -5.262, 16.204], [0.152, -1.256, 18.29], [-2.274, -2.316, 18.14], [0.487, -6.045, 18.473], [-5.312, -3.978, 18.337], [-2.746, -7.49, 18.166], [-4.984, -8.804, 18.308], [2.662, -7.268, 18.454], [-0.063, -8.515, 18.155], [-0.322, -3.688, 18.654], [-2.707, -9.895, 18.323], [-3.023, -4.917, 18.142], [-5.599, -6.418, 18.272], [-6.771, -4.144, 20.485], [-1.468, -1.49, 20.297], [1.582, -5.058, 20.499], [-4.206, -2.686, 20.137], [-1.241, -6.289, 20.103], [-3.866, -7.54, 20.331], [-4.053, -10.051, 20.356], [0.866, -7.638, 20.316], [1.044, -2.578, 20.381], [-1.627, -8.736, 20.226], [-2.151, -3.917, 20.228], [-4.506, -5.224, 20.34], [-0.142, -1.409, 22.369], [-2.617, -2.61, 22.34], [0.062, -6.151, 22.276], [-5.007, -3.711, 22.32], [-2.151, -7.404, 22.291], [-4.59, -8.632, 22.309], [2.663, -7.229, 22.16], [0.099, -8.637, 22.349], [-0.466, -3.771, 22.141], [-2.551, -9.85, 22.489], [-2.972, -5.161, 22.335], [-5.684, -6.336, 22.49]]}}, {"contact_face": "(010)", "contact_strains_percent": [4.4, -6.0], "area_angstrom2": 80.1, "formula": "Ga19In20Ni43P46Ti46", "electron_barrier_eV": 0.56, "hole_barrier_eV": 1.17, "interface_energy_J_per_m2": -0.25, "rough_electron_barriers_at_the_semiconductors_upper_and_lower_faces_from_the_field_in_its_middle_eV": [0.46, 0.67], "k_mesh": [6, 2, 1], "largest_force_eV_per_angstrom": 0.114, "relaxation_settled": true, "thickest_mixed_layer_angstrom": 3.8, "contact_atoms": 89, "contact_atoms_over_3.6_angstrom_from_the_semiconductors": 44, "structure_from_the_learned_potential": {"lattice_angstrom": [[4.002, 4.002, 0.0], [-12.006, 8.004, 0.0], [-2.021, 1.048, 37.939]], "species": ["Ti", "Ti", "Ti", "Ni", "Ni", "Ni", "Ni", "Ti", "Ti", "Ti", "Ni", "Ni", "P", "P", "P", "P", "Ti", "P", "Ni", "Ni", "Ti", "Ti", "Ni", "Ti", "Ni", "P", "Ti", "Ti", "In", "In", "In", "In", "In", "P", "P", "P", "P", "P", "Ga", "Ga", "Ga", "Ga", "Ga", "P", "P", "P", "P", "P", "In", "In", "In", "In", "In", "P", "P", "P", "P", "P", "Ga", "Ga", "Ga", "Ga", "Ga", "P", "P", "P", "P", "P", "In", "In", "In", "In", "In", "P", "P", "P", "P", "P", "Ga", "Ga", "Ga", "Ga", "Ga", "P", "P", "P", "P", "P", "In", "In", "In", "In", "In", "P", "P", "P", "P", "P", "Ti", "Ga", "Ga", "Ga", "Ni", "Ni", "Ti", "P", "Ni", "Ga", "Ti", "Ti", "P", "Ni", "P", "P", "Ni", "Ti", "Ni", "P", "Ti", "Ti", "Ni", "Ni", "Ni", "Ti", "Ti", "Ti", "Ti", "Ti", "Ti", "Ti", "Ti", "Ti", "Ni", "Ni", "Ni", "Ni", "Ni", "Ni", "Ni", "Ni", "Ni", "Ni", "Ni", "Ni", "Ti", "Ti", "Ti", "Ti", "Ti", "Ti", "Ti", "Ti", "Ti", "Ti", "Ti", "Ti", "Ni", "Ni", "Ni", "Ni", "Ni", "Ni", "Ni", "Ni", "Ni", "Ni", "Ni", "Ni", "Ti", "Ti", "Ti", "Ti", "Ti", "Ti"], "cartesian_positions_angstrom": [[-6.32, 4.548, -14.645], [-8.374, 9.312, -14.626], [-2.224, 1.918, -14.587], [-6.958, 7.197, -14.562], [3.244, 3.884, -14.509], [-0.779, 6.59, -14.5], [1.107, 1.88, -14.481], [-4.522, 6.626, -14.376], [-0.394, 4.054, -14.396], [-10.3, 7.289, -14.396], [-4.732, 9.22, -14.366], [-3.064, 4.418, -14.398], [-8.327, 7.39, -12.801], [-7.969, 10.708, -12.608], [0.159, 5.756, -12.622], [0.008, 2.253, -12.621], [-2.301, 5.845, -12.591], [-3.59, 8.027, -12.529], [-6.536, 6.012, -12.474], [-9.662, 9.296, -12.348], [1.909, 3.971, -12.396], [-6.117, 8.63, -12.349], [-2.064, 2.994, -12.293], [-4.735, 4.18, -12.21], [-10.083, 7.033, -11.605], [-2.802, 4.355, -10.701], [-0.388, 4.273, -10.759], [-8.144, 7.901, -10.265], [-5.704, 6.229, -10.091], [1.916, 2.121, -9.997], [-1.883, 1.551, -9.919], [-1.973, 6.881, -9.85], [-5.839, 9.502, -9.642], [0.015, 5.878, -8.452], [-8.038, 9.895, -8.349], [-7.796, 6.113, -8.319], [0.012, 2.013, -8.326], [-3.915, 6.159, -8.314], [-8.042, 8.024, -6.923], [-3.937, 4.024, -7.144], [-3.963, 8.054, -6.951], [-0.02, -0.041, -7.058], [-0.043, 4.013, -7.004], [-10.059, 7.987, -5.708], [-1.919, 8.017, -5.742], [-5.994, 8.031, -5.7], [1.992, 3.988, -5.74], [-2.022, 3.99, -5.726], [-6.003, 10.005, -4.164], [-2.001, 6.003, -4.164], [-6.003, 6.003, -4.164], [2.001, 2.001, -4.164], [-2.001, 2.001, -4.164], [-8.004, 6.003, -2.616], [0.0, 6.003, -2.616], [-4.002, 6.003, -2.616], [-8.004, 10.005, -2.616], [0.0, 2.001, -2.616], [-8.004, 8.004, -1.308], [-4.002, 4.002, -1.308], [-4.002, 8.004, -1.308], [0.0, 0.0, -1.308], [0.0, 4.002, -1.308], [-10.005, 8.004, 0.0], [-2.001, 8.004, 0.0], [-6.003, 8.004, 0.0], [2.001, 4.002, 0.0], [-2.001, 4.002, 0.0], [-6.003, 10.005, 1.549], [-2.001, 6.003, 1.549], [-6.003, 6.003, 1.549], [2.001, 2.001, 1.549], [-2.001, 2.001, 1.549], [-8.004, 6.003, 3.098], [0.0, 6.003, 3.098], [-4.002, 6.003, 3.098], [-8.004, 10.005, 3.098], [0.0, 2.001, 3.098], [-8.004, 8.004, 4.406], [-4.002, 4.002, 4.406], [-4.002, 8.004, 4.406], [0.0, 0.0, 4.406], [0.0, 4.002, 4.406], [-9.996, 8.055, 5.689], [-2.029, 8.019, 5.696], [-6.01, 7.942, 5.712], [2.027, 4.052, 5.772], [-1.994, 3.944, 5.756], [-5.949, 9.994, 7.114], [-9.802, 10.048, 7.27], [-2.063, 6.014, 7.202], [-6.112, 5.96, 7.325], [-2.026, 2.008, 7.462], [-4.047, 5.891, 8.754], [-0.187, 5.948, 8.879], [-8.131, 6.283, 8.926], [0.315, 1.854, 9.06], [-7.716, 9.84, 8.977], [-9.938, 7.912, 9.625], [2.997, 4.035, 9.809], [-4.68, 7.892, 9.852], [-0.24, 4.007, 10.176], [-7.147, 7.949, 10.145], [-7.576, 10.499, 11.116], [-3.617, 5.613, 11.157], [-2.29, 3.445, 11.448], [1.45, 5.107, 11.498], [-0.641, 6.781, 11.243], [1.573, 2.386, 11.414], [-8.607, 5.961, 11.442], [-6.084, 6.347, 11.435], [-2.744, 8.069, 11.399], [-8.746, 8.557, 11.597], [3.495, 4.173, 12.379], [-7.295, 7.468, 13.116], [-0.576, 4.424, 13.085], [-1.937, 6.499, 13.247], [-5.948, 9.263, 13.435], [-4.406, 7.325, 13.27], [-10.208, 7.739, 13.326], [0.298, 1.878, 13.465], [1.766, 3.695, 13.575], [-3.491, 4.424, 13.373], [-2.252, 2.222, 13.653], [-6.012, 4.986, 13.48], [-8.399, 9.895, 13.631], [-0.504, 0.326, 15.383], [-8.253, 5.72, 15.233], [-4.469, 3.083, 15.422], [1.575, 2.262, 15.588], [-6.299, 7.723, 15.472], [-2.308, 5.009, 15.414], [-6.707, 10.351, 15.409], [-2.929, 7.545, 15.344], [0.817, 4.876, 15.461], [-8.825, 8.203, 15.401], [-4.724, 5.664, 15.379], [-0.794, 2.957, 15.417], [0.163, 1.755, 17.455], [-7.726, 7.127, 17.402], [-3.717, 4.496, 17.41], [2.199, 3.8, 17.431], [-5.623, 9.216, 17.38], [-1.784, 6.497, 17.432], [-10.194, 7.737, 17.437], [-6.201, 5.048, 17.371], [-2.275, 2.336, 17.314], [-8.149, 9.707, 17.372], [-4.212, 7.065, 17.431], [-0.3, 4.351, 17.545], [-0.397, 0.333, 19.394], [-8.373, 5.73, 19.446], [-4.401, 3.047, 19.416], [1.596, 2.351, 19.461], [-6.344, 7.708, 19.389], [-2.403, 5.047, 19.49], [-6.851, 10.244, 19.409], [-2.905, 7.589, 19.454], [1.141, 4.937, 19.441], [-8.792, 8.316, 19.414], [-4.842, 5.612, 19.422], [-0.921, 2.9, 19.436], [0.175, 1.779, 21.443], [-7.711, 7.188, 21.428], [-3.771, 4.511, 21.476], [2.326, 3.831, 21.43], [-5.802, 9.114, 21.449], [-1.765, 6.464, 21.456], [-10.224, 7.722, 21.336], [-6.228, 5.018, 21.363], [-2.222, 2.372, 21.401], [-8.182, 9.726, 21.498], [-4.264, 7.018, 21.57], [-0.198, 4.361, 21.472]]}, "structure_relaxed_in_r2scan": {"lattice_angstrom": [[4.002, 4.002, 0.0], [-12.006, 8.004, 0.0], [-2.01, 1.074, 37.984]], "species": ["Ti", "Ti", "Ti", "Ni", "Ni", "Ni", "Ni", "Ti", "Ti", "Ti", "Ni", "Ni", "P", "P", "P", "P", "Ti", "P", "Ni", "Ni", "Ti", "Ti", "Ni", "Ti", "Ni", "P", "Ti", "Ti", "In", "In", "In", "In", "In", "P", "P", "P", "P", "P", "Ga", "Ga", "Ga", "Ga", "Ga", "P", "P", "P", "P", "P", "In", "In", "In", "In", "In", "P", "P", "P", "P", "P", "Ga", "Ga", "Ga", "Ga", "Ga", "P", "P", "P", "P", "P", "In", "In", "In", "In", "In", "P", "P", "P", "P", "P", "Ga", "Ga", "Ga", "Ga", "Ga", "P", "P", "P", "P", "P", "In", "In", "In", "In", "In", "P", "P", "P", "P", "P", "Ti", "Ga", "Ga", "Ga", "Ni", "Ni", "Ti", "P", "Ni", "Ga", "Ti", "Ti", "P", "Ni", "P", "P", "Ni", "Ti", "Ni", "P", "Ti", "Ti", "Ni", "Ni", "Ni", "Ti", "Ti", "Ti", "Ti", "Ti", "Ti", "Ti", "Ti", "Ti", "Ni", "Ni", "Ni", "Ni", "Ni", "Ni", "Ni", "Ni", "Ni", "Ni", "Ni", "Ni", "Ti", "Ti", "Ti", "Ti", "Ti", "Ti", "Ti", "Ti", "Ti", "Ti", "Ti", "Ti", "Ni", "Ni", "Ni", "Ni", "Ni", "Ni", "Ni", "Ni", "Ni", "Ni", "Ni", "Ni", "Ti", "Ti", "Ti", "Ti", "Ti", "Ti"], "cartesian_positions_angstrom": [[-6.344, 4.565, -14.668], [-8.389, 9.294, -14.592], [-2.236, 1.896, -14.559], [-6.974, 7.163, -14.573], [3.23, 3.854, -14.533], [-0.838, 6.58, -14.533], [1.007, 1.814, -14.484], [-4.493, 6.613, -14.369], [-0.416, 4.052, -14.378], [-10.292, 7.246, -14.378], [-4.763, 9.168, -14.45], [-3.075, 4.412, -14.431], [-8.31, 7.352, -12.802], [-7.974, 10.73, -12.606], [0.122, 5.743, -12.61], [0.018, 2.29, -12.565], [-2.325, 5.835, -12.544], [-3.604, 8.06, -12.53], [-6.434, 5.986, -12.51], [-9.671, 9.319, -12.371], [1.852, 3.955, -12.412], [-6.117, 8.636, -12.385], [-2.08, 2.936, -12.252], [-4.734, 4.175, -12.216], [-10.086, 7.073, -11.615], [-2.809, 4.347, -10.674], [-0.371, 4.189, -10.763], [-8.129, 7.937, -10.388], [-5.712, 6.245, -10.079], [1.947, 2.098, -9.99], [-1.915, 1.491, -9.916], [-1.933, 6.91, -9.84], [-5.83, 9.535, -9.664], [0.02, 5.923, -8.402], [-8.012, 9.905, -8.329], [-7.787, 6.084, -8.301], [0.004, 2.022, -8.359], [-3.899, 6.155, -8.312], [-8.036, 8.006, -6.936], [-3.937, 4.045, -7.125], [-3.968, 8.058, -6.96], [-0.013, -0.031, -7.074], [-0.046, 4.014, -7.012], [-10.056, 7.996, -5.702], [-1.928, 8.016, -5.722], [-5.993, 8.027, -5.686], [1.995, 3.993, -5.739], [-2.015, 3.994, -5.711], [-6.003, 10.005, -4.164], [-2.001, 6.003, -4.164], [-6.003, 6.003, -4.164], [2.001, 2.001, -4.164], [-2.001, 2.001, -4.164], [-8.004, 6.003, -2.616], [0.0, 6.003, -2.616], [-4.002, 6.003, -2.616], [-8.004, 10.005, -2.616], [0.0, 2.001, -2.616], [-8.004, 8.004, -1.308], [-4.002, 4.002, -1.308], [-4.002, 8.004, -1.308], [0.0, 0.0, -1.308], [0.0, 4.002, -1.308], [-10.005, 8.004, 0.0], [-2.001, 8.004, 0.0], [-6.003, 8.004, 0.0], [2.001, 4.002, 0.0], [-2.001, 4.002, 0.0], [-6.003, 10.005, 1.549], [-2.001, 6.003, 1.549], [-6.003, 6.003, 1.549], [2.001, 2.001, 1.549], [-2.001, 2.001, 1.549], [-8.004, 6.003, 3.098], [0.0, 6.003, 3.098], [-4.002, 6.003, 3.098], [-8.004, 10.005, 3.098], [0.0, 2.001, 3.098], [-8.004, 8.004, 4.406], [-4.002, 4.002, 4.406], [-4.002, 8.004, 4.406], [0.0, 0.0, 4.406], [0.0, 4.002, 4.406], [-9.989, 8.074, 5.678], [-2.027, 8.04, 5.691], [-6.008, 7.939, 5.696], [2.03, 4.059, 5.787], [-2.001, 3.956, 5.744], [-5.922, 10.004, 7.087], [-9.779, 10.045, 7.307], [-2.076, 6.028, 7.193], [-6.116, 5.979, 7.346], [-2.006, 2.035, 7.478], [-4.048, 5.884, 8.756], [-0.202, 5.94, 8.859], [-8.152, 6.262, 8.917], [0.304, 1.805, 9.042], [-7.655, 9.82, 8.944], [-9.99, 7.858, 9.628], [2.948, 3.998, 9.81], [-4.69, 7.88, 9.871], [-0.232, 4.012, 10.17], [-7.162, 7.941, 10.081], [-7.631, 10.485, 11.064], [-3.668, 5.56, 11.159], [-2.32, 3.429, 11.468], [1.455, 5.1, 11.507], [-0.656, 6.772, 11.193], [1.498, 2.367, 11.408], [-8.612, 5.955, 11.469], [-6.102, 6.335, 11.38], [-2.727, 8.069, 11.372], [-8.777, 8.557, 11.548], [3.517, 4.154, 12.394], [-7.276, 7.476, 13.113], [-0.548, 4.389, 13.092], [-1.891, 6.503, 13.244], [-5.934, 9.262, 13.421], [-4.393, 7.36, 13.218], [-10.216, 7.735, 13.315], [0.296, 1.891, 13.479], [1.787, 3.694, 13.571], [-3.485, 4.448, 13.396], [-2.245, 2.2, 13.661], [-5.969, 4.987, 13.425], [-8.395, 9.859, 13.563], [-0.492, 0.291, 15.362], [-8.253, 5.711, 15.208], [-4.428, 3.087, 15.426], [1.547, 2.267, 15.556], [-6.303, 7.734, 15.432], [-2.296, 5.034, 15.408], [-6.76, 10.359, 15.444], [-2.871, 7.565, 15.351], [0.829, 4.851, 15.469], [-8.824, 8.229, 15.412], [-4.724, 5.677, 15.372], [-0.825, 2.953, 15.44], [0.153, 1.756, 17.465], [-7.728, 7.128, 17.405], [-3.733, 4.49, 17.412], [2.167, 3.781, 17.434], [-5.639, 9.209, 17.385], [-1.765, 6.51, 17.45], [-10.186, 7.739, 17.452], [-6.208, 5.064, 17.362], [-2.281, 2.327, 17.341], [-8.164, 9.713, 17.393], [-4.198, 7.071, 17.428], [-0.31, 4.354, 17.539], [-0.429, 0.342, 19.399], [-8.37, 5.716, 19.468], [-4.388, 3.046, 19.442], [1.597, 2.326, 19.464], [-6.336, 7.698, 19.396], [-2.392, 5.048, 19.48], [-6.849, 10.252, 19.416], [-2.888, 7.603, 19.466], [1.098, 4.914, 19.474], [-8.788, 8.3, 19.437], [-4.831, 5.616, 19.426], [-0.901, 2.91, 19.464], [0.187, 1.772, 21.475], [-7.706, 7.176, 21.449], [-3.764, 4.494, 21.492], [2.301, 3.811, 21.446], [-5.804, 9.112, 21.459], [-1.761, 6.475, 21.482], [-10.229, 7.715, 21.365], [-6.218, 5.016, 21.397], [-2.223, 2.34, 21.417], [-8.201, 9.72, 21.553], [-4.253, 7.026, 21.557], [-0.24, 4.366, 21.547]]}}], "notes_on_the_results": {"notes": ["in cells 1, 2, 3 and 4 the two interfaces together are rich in the semiconductor's anions, as the search could choose among a face's endings and add atoms; a real contact with fewer to draw on could have another barrier", "in all of its cells the two crystals have mixed, so the interface isn't abrupt: the barrier there is that of the mixed layer found, and not of the contact's own crystal and face, and the interface energy includes the heat of that reaction, as far as this thin cell and short search let it go", "the search could add or remove atoms at the chemical potentials given, as if from a reservoir, and the interface energy includes what that gained; had the two crystals been their only source, with pure elements left over or the alloy's proportions shifted, the same cells would give −0.02 J/m², or less if those elements reacted in turn", "along (001) this ordered alloy is a stack of pure planes, and the search tried only three of each face's four endings, so which parent compound's layer meets the contact, and a surplus of up to a plane, may come from that limit or from only a slight preference"]}, "run_times": ["structure search with the learned potential PET-MAD, 7 runs (92 to 201 atoms): 689 to 1,242 s each on 16 vCPUs (AMD EPYC).", "r²SCAN relaxation in our DFT code, 4 runs (168 to 183 atoms): 234 to 790 s each on 16 vCPUs (AMD EPYC).", "r²SCAN single point in our DFT code (168 atoms): 503 s on 60 vCPUs (Intel Xeon).", "r²SCAN single point in our DFT code (183 atoms): 220 s on 16 vCPUs (AMD EPYC).", "r²SCAN single point in our DFT code, 2 runs (174 to 182 atoms): 122 to 222 s each on 60 vCPUs (AMD EPYC, Intel Xeon)."]}